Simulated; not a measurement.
{"material": "amorphous Si₅₂N₃₈O₁₀ at 2.454 g/cm³", "nominal_atomic_percent": {"N": 38.0, "O": 10.0, "Si": 52.0}, "how_its_cells_were_made": "Learned potentials (NEPs) cooled 6 melts of about 100 atoms (starting temperature 3700 to 4300 K) at 6.6 to 28 K/ps, at the stated density. Of several coolings of each, the amorphous one of lowest energy was annealed by the learned potential PET-MAD. The amorphous ones were 5 from NEP89 and 1 from the NEP fitted to PBEsol. VASP, in r²SCAN+rVV10 without spin, then relaxed each glass's atoms at 0 K. Springs hindered gas molecules from forming while it was hot. The density is an input. So fast a quench leaves far more dangling bonds than a real film has, and the composition may really crystallise or unmix.", "cell": "Number 6 of 6. One cell's values scatter about the glass's.", "atoms_in_the_cell": {"N": 38, "O": 10, "Si": 52}, "structure": {"method": "A learned potential's quench, last relaxed in r²SCAN+rVV10 by our DFT code.", "cubic_cell_side_angstrom": 11.336, "positions_angstrom": {"N": [[6.35, 0.31, 3.7], [3.99, 1.56, 2.54], [9.94, 2.48, 5.66], [3.63, 8.64, 6.18], [8.29, 7.43, 5.57], [7.76, 0.46, 6.2], [4.89, 4.04, 3.5], [7.32, 2.88, 4.39], [1.32, 6.8, 6.56], [11.05, 7.69, 9.02], [2.5, 10.5, 1.86], [10.63, 10.08, 2.09], [5.59, 4.27, 6.32], [10.28, 7.77, 3.59], [6.14, 9.22, 5.26], [1.61, 10.47, 6.62], [1.23, 9.33, 4.05], [3.82, 8.54, 3.19], [8.66, 9.96, 4.27], [8.99, 1.09, 2.76], [1.29, 7.67, 1.84], [8.18, 4.38, 6.6], [6.93, 4.9, 8.94], [6.23, 6.91, 7.18], [9.41, 5.33, 10.47], [10.68, 8.85, 6.12], [0.63, 4.99, 0.78], [6.56, 2.43, 1.8], [0.55, 5.57, 3.63], [4.77, 3.6, 0.5], [4.72, 1.87, 5.27], [9.39, 5.15, 4.63], [3.11, 5.98, 2.31], [8.12, 7.52, 9.15], [4.89, 6.56, 4.72], [9.96, 6.25, 7.42], [10.92, 0.08, 4.66], [3.56, 10.86, 4.53]], "O": [[9.7, 5.84, 1.91], [5.46, 7.24, 9.79], [4.39, 0.26, 0.22], [3.46, 5.69, 10.4], [9.77, 3.37, 1.21], [2.76, 5.0, 4.87], [3.62, 7.94, 0.27], [3.76, 6.03, 7.18], [3.0, 7.81, 8.84], [3.98, 3.47, 9.22]], "Si": [[8.08, 4.13, 10.05], [1.16, 1.35, 0.34], [4.91, 2.98, 2.12], [8.02, 9.17, 8.38], [9.28, 0.43, 10.33], [6.83, 3.84, 7.5], [5.64, 3.3, 4.9], [6.77, 1.16, 7.53], [4.58, 1.05, 6.83], [9.76, 10.96, 3.36], [0.23, 8.69, 2.78], [2.89, 7.39, 7.21], [9.63, 6.62, 9.15], [2.73, 9.9, 3.35], [1.6, 1.24, 9.33], [9.38, 2.38, 9.0], [11.25, 1.82, 4.5], [3.18, 0.56, 1.31], [5.12, 5.91, 6.31], [8.88, 5.89, 6.14], [3.8, 1.86, 8.84], [0.31, 3.11, 8.77], [9.27, 1.13, 6.82], [3.91, 5.43, 3.75], [1.36, 5.92, 2.12], [3.1, 7.7, 1.83], [3.32, 10.38, 6.19], [4.62, 0.76, 3.95], [3.87, 7.22, 10.15], [10.23, 6.05, 3.44], [0.46, 10.04, 5.4], [6.39, 2.83, 0.1], [4.64, 8.28, 4.72], [0.26, 9.14, 9.82], [10.21, 4.9, 0.68], [8.67, 3.63, 5.14], [7.36, 1.64, 3.09], [7.16, 10.64, 4.87], [10.38, 2.03, 2.01], [1.27, 3.69, 11.07], [9.94, 10.67, 8.32], [1.24, 5.4, 5.28], [11.0, 10.8, 0.5], [5.34, 0.88, 10.38], [7.17, 11.09, 9.52], [9.42, 8.51, 4.88], [0.38, 3.31, 6.3], [3.57, 4.11, 10.69], [11.18, 7.47, 7.2], [6.64, 6.62, 8.84], [7.03, 8.25, 6.43], [1.01, 10.64, 8.25]]}}, "density": {"method": "It's an input.", "g_per_cm3": 2.45}, "pressure": {"method": "The static pressure at that density, in r²SCAN+rVV10 by our DFT code.", "known_error": "It was within 1.5 GPa of VASP's in 19 films. It depends on the quench, and isn't a prediction of a deposited film's stress.", "gpa": -5.7}, "thermal_conductivity": {"method": "Calculated by the harmonic theory of Allen and Feldman, in r²SCAN+rVV10 without spin, by our plane-wave PAW DFT code. That relaxed the cell's atoms again at its volume, to 0.003 eV/Å, and found its force constants by perturbation theory, at 500 eV and the k-point (¼, ¼, ¼). They were interpolated to 4×4×4 wavevectors, with the long-ranged forces of the Born charges. A mode's diffusivity sums its couplings to the others by the heat flux, and we gave that sum's delta function a Gaussian's standard deviation of 1.5 meV, which is four spacings of the lower half of the modes. The modes have Bose–Einstein statistics, and the structure is frozen at every temperature. Anharmonicity, the long free paths of sound waves, any electrons' heat and a film's interfaces are left out.", "known_error": "It failed its check, and can read far too low. For 17 films of silicon nitride, silicon and carbon at room temperature, it gave a median 0.7 of the measured value, and 0.4 to 1.0 for eight in ten. It told them apart no better than one constant does. Hydrogenated silicon came out at a third of the measured value, and a bulk diamond-like carbon at under a tenth. Three carbon films read 0.8 to 1.5 at room temperature, and 0.4 to 0.9 at 100 K.", "cautions": ["Some of these results are doubtful; see the notes after them."], "at_300_k_w_per_m_k": 0.919, "along_x_y_and_z_at_300_k_w_per_m_k": [0.944, 0.917, 0.895], "by_temperature_w_per_m_k": {"100 K": 0.408, "150 K": 0.606, "200 K": 0.747, "250 K": 0.846, "300 K": 0.919, "400 K": 1.01, "500 K": 1.07, "600 K": 1.1}, "notes_on_the_results": {"cautions": ["In this cell, some interpolated modes away from Γ are imaginary, and are left out.", "In this cell, halving or doubling the Gaussian changes the value at 100 K by 21%."]}}, "dielectric_response": {"method": "Perturbation theory in r²SCAN+rVV10 by our DFT code, on a shifted 2×2×2 mesh, with the ions' part from the harmonic modes at Γ. One soft mode can dominate that part in a cell.", "known_error": "These weren't checked against measurements, and defect levels in a quenched cell's gap can inflate them. In 16 cells the electronic constant was a median 7% above that of a method in VASP, and the static one 11%.", "electronic_dielectric_constant": 5.98, "static_dielectric_constant": 13.7, "mean_born_charges_e": {"N": -2.71, "O": -2.19, "Si": 2.4}}, "notes_on_the_results": {"remarks": ["The cells that count have small voids, as 2% of their volume lies over 2.5 Å from any atom."]}, "run_times": ["r²SCAN+rVV10 relaxation, perturbation theory with a field and Allen–Feldman sums in our DFT code (100 atoms): 703 s on 16 vCPUs (AMD EPYC)."]}